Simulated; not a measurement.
{"formula": "C5H9N3S", "space_group": "P-1", "property": "refractive index and optical absorption", "method": {"name": "r²SCAN+rVV10 by independent particles, moved to HSE06's gap, without excitons, local fields, phonons or spin–orbit coupling", "program": "dft", "known_error": "In our tests on three crystals of molecules or rare-gas atoms the refractive index was 6 to 9% too high, partly because their relaxed cells are denser than the measured ones."}, "notes": ["Local fields, which are strong in a molecule or a molecular ion, would lower the index most along its bonds, and can halve the birefringence.", "The onsets rest on HSE06's gap, which is too narrow in such crystals, and leave out excitons, which lower a real edge and so take back much of that error, or reverse it. In our two tests, that gap lay 0.3 and 0.4 eV above the measured edge of absorption.", "Coordinates of k are in the reciprocal axes of the conventional cell.", "The remaining notes are on the crystal's structure and ground state.", "In a crystal of molecules, the gap in r²SCAN+rVV10 was typically 35 to 45% narrower than by G₀W₀ in our tests."], "structure": {"cell": {"a": 5.831, "b": 7.729, "c": 8.888, "alpha": 107.53, "beta": 100.43, "gamma": 106.05}, "sites": [["C", "2i", 0.0025, 0.4197, 0.2826], ["C", "2i", 0.0974, 0.2537, 0.8975], ["C", "2i", 0.1442, 0.2251, 0.422], ["C", "2i", 0.1923, 0.3592, 0.3534], ["C", "2i", 0.3321, 0.1551, 0.4953], ["H", "2i", 0.0468, 0.8391, 0.5775], ["H", "2i", 0.1744, 0.9492, 0.0681], ["H", "2i", 0.1903, 0.6536, 0.7225], ["H", "2i", 0.2714, 0.7891, 0.1449], ["H", "2i", 0.2742, -0.0025, 0.4365], ["H", "2i", 0.3172, 0.4893, 0.8661], ["H", "2i", 0.3526, 0.1872, 0.627], ["H", "2i", 0.3796, 0.426, 0.3486], ["H", "2i", 0.5146, 0.2203, 0.4814], ["N", "2i", 0.058, 0.5564, 0.226], ["N", "2i", 0.135, 0.8391, 0.1107], ["N", "2i", 0.1371, 0.3988, 0.8393], ["S", "2i", 0.3434, 0.1954, 0.971]], "relaxed_in": "r²SCAN+rVV10", "starting_structure": "a measured one from the Crystallography Open Database"}, "values": {"refractive_index_at_long_wavelengths": 1.86, "electronic_permittivity": 3.57, "refractive_index_at_589_nm": 1.96, "refractive_index_at_589_nm_by_polarisation": {"at 45° from c": 1.57, "at 25° from a": 1.81, "at 28° from b": 2.52}, "birefringence_at_long_wavelengths": 0.74, "birefringence_at_589_nm": 0.954, "abbe_number": 10, "onset_of_direct_absorption_at_1_per_μm_eV": 3.62, "onset_above_band_gap_eV": 0.12, "onset_of_direct_absorption_at_10_per_μm_eV": 3.63, "direct_absorption_at_589_nm_per_μm": 0, "efficiency_of_an_ideal_solar_cell_0.5_μm_thick_by_direct_absorption_percent": 0.8}, "ground_state": {"method": "r²SCAN+rVV10", "program": "dft", "energy_above_hull_meV_per_atom": 208, "magnetic_order": "none"}, "notes_on_the_results": {"notes": ["Every transition is moved up by 0.79 eV, which makes the least direct gap 3.62 eV, as in HSE06. The band gap in HSE06 is 3.50 eV, and without phonons nothing is absorbed between the two.", "The transition across r²SCAN+rVV10's least direct gap, at a point near k = (0.17, 0.12, −0.39), is allowed: its Kane energy 2|p|²/m is 2.08 eV, as a mean over polarisations.", "Some polarisation reaches 1 per μm at 3.62 eV, and at 4.03 eV all of them do, a spread of 0.41 eV. The first polarisation lies at 32° from b and the last at 43° from c, 87° apart.", "Up to 11 eV, the mean ε₂, smoothed by 0.1 eV, has 5 peaks, of which the lowest in energy and the most prominent are 9.6 at 3.8 eV, 7.2 at 4.2 eV, 1.9 at 6.5 eV and 2.4 at 10.2 eV.", "The mean indices, the absorption, its onsets and the efficiency are from n and k averaged over the three principal polarisations, whose permittivities are the eigenvalues of the complex tensor. The electronic permittivity is the mean of those eigenvalues in the static limit, and so needn't be the mean index squared.", "The remaining notes are on the crystal's structure and ground state.", "Its volume ends 8% smaller than in the measured structure from which it began. The calculation leaves out thermal and zero-point expansion.", "Another structure of this formula, a measured one (COD 2201354) in space group P2_1/c, made of separate C₅H₉N₃S molecules whose atoms are bonded differently, lies 31 meV per atom below the crystal."]}, "run_times": {"this_property": ["HSE06 single point with band energies (36 atoms, 36 k-points, bands at 9 k-points): 21 s on 16 vCPUs (AMD EPYC).", "r²SCAN+rVV10 single point with independent-particle optics (36 atoms, 60 k-points, 137 bands, k·p interpolation between the k-points): 30 s on 16 vCPUs (AMD EPYC).", "r²SCAN+rVV10 single point with independent-particle optics (36 atoms, 60 k-points, 1 k-point for the optics, 51 empty bands): 17 s on 16 vCPUs (AMD EPYC).", "Together these used 18 vCPU-minutes."]}}